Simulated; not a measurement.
{"formula": "CaLu2O4", "space_group": "Pnma", "property": "vacancy", "of": {"defect": "O vacancy", "site": ["O", "4c", 0.3685, 0.25, 0.5214], "charge": 0}, "method": {"name": "r²SCAN supercell, relaxed in a fixed cell", "program": "dft", "known_error": "In 25 pure metals the vacancy's energy was 0.3 eV from the measured one on average and up to 1.1 eV off, and O's in twelve oxides 0.8 eV and up to 1.9; no alloy or metallic compound was checked, and of magnetic compounds only two oxides, whose O vacancies were 0.3 and 0.9 eV too high."}, "notes": ["It is in a supercell of 112 atoms that repeats every 11.7 Å.", "In the compound the chemical potential of O is at most its element's, and wherever it is lower, the vacancy costs less by as much.", "Only the neutral defect was calculated, though in a crystal with a gap a charged one may cost less.", "An element's sites are numbered in the order in which the structure lists them.", "The remaining notes are on the crystal's structure and ground state.", "The gap in r²SCAN is typically 20 to 30% too narrow, by our tests."], "values": {"formation_energy_with_its_atom_put_in_its_element_eV": 7.01, "the_same_with_no_atom_moved_eV": 7.1, "element_as": "O₂ molecules", "change_of_net_moment_muB": 0.0}, "structure": {"cell": {"a": 9.692, "b": 3.285, "c": 11.549}, "sites": [["Ca", "4c", 0.2454, 0.25, 0.1489], ["Lu", "4c", 0.0769, 0.25, 0.8895], ["Lu", "4c", 0.0786, 0.25, 0.3876], ["O", "4c", 0.0781, 0.25, 0.5801], ["O", "4c", 0.2866, 0.25, 0.8185], ["O", "4c", 0.3685, 0.25, 0.5214], ["O", "4c", 0.491, 0.25, 0.2858]], "relaxed_in": "r²SCAN", "starting_structure": "a measured one from the Crystallography Open Database"}, "ground_state": {"method": "r²SCAN", "program": "dft", "energy_above_hull_meV_per_atom": 32, "magnetic_order": "none"}, "notes_on_the_results": {"notes": ["Of the sites that DFT relaxed, the cheapest is O3.", "Relaxing moves the nearest atoms: 3 Lu by 0.04 Å outwards on average; 2 Ca by 0.08 Å outwards on average.", "The crystal's gap in r²SCAN is 4.04 eV, and the vacancy leaves 2.0 electrons in it, about 2.7 eV above the valence band.", "A learned potential (PET-OMat) gave DFT its first guesses, and found no other low minimum by pushing the atoms around this vacancy. Also relaxed: O4, 0.05 eV higher (its largest move is Ca's 0.09 Å and its highest filled level lies about 2.8 eV above the valence band); O2, 0.06 eV higher (its largest move is Ca's 0.07 Å and its highest filled level lies about 2.4 eV above the valence band); O1, 0.07 eV higher (its largest move is Ca's 0.06 Å and its highest filled level lies about 2.7 eV above the valence band)."]}, "run_times": {"this_property": ["The learned potential PET-OMat, relaxations of a supercell with a vacancy (111 atoms, 4 defect positions): 87 s on 16 vCPUs (AMD EPYC).", "r²SCAN relaxation in a fixed cell, 5 runs (4 k-points): from 64 s (112 atoms, 4 steps) to 85 s (111 atoms, 7 steps) on 16 vCPUs (AMD EPYC), summing to 6.0 min.", "r²SCAN single point, 16 runs (111 atoms): from 38 s (4 k-points) to 2.1 min (16 k-points) on 16 vCPUs (AMD EPYC), summing to 24 min.", "r²SCAN single point, 2 runs (28 atoms): 18 s (16 k-points) and 34 s (64 k-points) on 4 vCPUs (AMD EPYC).", "Together these used 8.4 vCPU-hours.", "Its runs, timed or not, include those on the perfect crystal, but not any shared ones behind its element's energy."]}}